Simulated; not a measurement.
{"material": "amorphous SiO₂/largely crystalline HfO₂ with an oxide layer of 75% B and 25% Ga", "family": "dipole layers between amorphous silica and largely crystalline hafnia", "design": {"dopant": "B", "codopant": "Ga", "share": 25}, "added_cations_1e14_per_cm2": {"B": 5.44, "Ga": 1.81}, "method": "Learned potentials made this structure. NEP89 quenched the two films, and PET-MAD relaxed them, and then, with every mass set to 25 u, melted the middle of the stack at 5000 K, held it at 3200 K for 4.5 ps, cooled it to 1400 K in 9 ps and then to 100 K, and relaxed it. r²SCAN at 500 eV (PAW, Γ point, dipole correction) then relaxed it for up to 12 steps, towards 0.12 eV/Å. Atoms tagged 0 stayed where the potentials put them, and those tagged 2 moved as one body. The undoped stacks' and crystalline oxides' values were calculated beforehand in the DFT code, with the same PAW files. A threshold shift is the vacuum step of a blank, which is the same stack with a layer of HfO₂, less this stack's.", "check_against_measurements": "This method missed its check: for six elements, differences between mean shifts were 0.32 V off, where 0.25 was allowed and predicting no change gives 0.44. That supports a large change's direction, and not its size. The other quantities are unchecked. No measured shift was compared for B. No measured shift was compared for Ga.", "limits": "There is no silicon channel, gate metal or fixed charge, and the layer was put at the interface by hand. The potentials have no explicit long-range electrostatics. PET-MAD's energies favour large dipoles more than r²SCAN's do, so it probably exaggerates differences between layers. The slab's free faces can set its gap. The melt's height is fixed by an assumed volume for each oxide, which the added thickness mostly repeats.", "note": "This is one small glass. Its step scatters from glass to glass by 0.6 to 1.2 V, depending on the layer, so only the mean of many is a prediction. A state's shares are as the DFT code divides it among the atoms, and another division would give other shares.", "zero_of_the_shifts": "The blank only adds HfO₂ to HfO₂, which should shift nothing, yet its vacuum step lies 0.26 ± 0.05 V from that of the stack with no layer, for an unknown cause. So the zero of these shifts is unsure by about that much, and those from the blank were mostly more negative than the measured ones.", "threshold_shift_of_all_cells_V": {"mean": 0.026, "standard_error": 0.08, "cells": 128, "mean_from_the_stack_with_no_layer": 0.29}, "r2SCAN": {"vacuum_step_hafnia_less_silica_eV": -1.042, "slab_gap_eV": 4.383, "highest_filled_state_shares": {"Si": 0.0, "O": 0.95, "Hf": 0.05, "B": 0.0, "Ga": 0.0}, "lowest_empty_state_shares": {"Si": 0.0, "O": 0.41, "Hf": 0.59, "B": 0.0, "Ga": 0.0}, "threshold_shift_V": -1.1, "largest_force_left_eV_per_angstrom": 0.353, "dopants": {"B": {"effective_coordination_number": 2.98, "oxygen_bond_angstrom": 1.373, "share_of_its_oxygens_on_Si": 0.2, "share_of_its_oxygens_on_Hf": 0.47}, "Ga": {"effective_coordination_number": 4.0, "oxygen_bond_angstrom": 1.86, "share_of_its_oxygens_on_Si": 0.44, "share_of_its_oxygens_on_Hf": 0.56}}, "Si_O_Si_bridges": 42, "oxygens_on_one_Si": 12, "O_O_bonds": 0}, "structure_from_the_learned_potentials": {"cell_angstrom": [10.5, 10.5, 29.0], "elements": "Si Si O O O Si O Si Si O O Si O O Si O O O O O O Si O O Si Si Si Si O O O Si O O O O Si O Si O O O O O Si O O O Si O O Si O Si O O Si O O O Si O Si O O O O O Si O Si O Hf O Hf O O O O O O O O O Hf Hf Hf Hf O O O O O O O Hf Hf Hf O O O O O Hf Hf O O O O Hf O Hf O O O Hf O Hf Hf O Hf O O Hf O O O O Hf Hf Hf O Hf O O O O O Hf O Hf O O O O B Ga B O O O O B B O O B O O O O Ga B O", "tags": "11010011101110000100101101000010011000100000001101111100010111110011101111111111112121212122211211222122222122221212212212121221212111212111122211111111111111111111", "positions_angstrom": [[0.662, 5.421, 14.08], [5.733, 7.55, 9.705], [6.332, 1.3, 5.398], [3.447, 10.486, 19.458], [5.314, 8.679, 8.606], [4.929, 1.329, 6.252], [4.135, 1.506, 12.096], [7.557, 3.459, 10.673], [2.463, 0.018, 18.168], [9.841, 3.925, 7.125], [5.936, 3.26, 10.923], [2.119, 8.838, 12.981], [1.347, 3.223, 11.637], [1.359, 10.039, 5.645], [8.41, 9.022, 7.592], [3.289, 8.158, 5.825], [5.456, 6.79, 6.621], [8.089, 4.349, 11.903], [3.045, 9.826, 7.838], [9.927, 9.384, 7.163], [4.512, 6.626, 10.217], [8.284, 3.799, 7.587], [2.403, 1.378, 10.107], [0.454, 7.955, 17.634], [10.483, 0.13, 6.29], [9.703, 7.566, 12.834], [7.74, 1.018, 6.172], [6.879, 6.454, 7.316], [4.402, 2.863, 6.332], [0.426, 1.409, 7.16], [0.016, 1.028, 11.013], [3.821, 6.833, 6.604], [3.861, 0.31, 5.562], [5.731, 2.769, 13.599], [4.981, 0.758, 14.806], [8.003, 7.577, 6.987], [0.567, 2.962, 7.551], [3.082, 6.84, 8.082], [1.035, 2.151, 10.463], [7.867, 2.301, 7.159], [8.279, 9.181, 9.184], [9.19, 0.723, 5.419], [6.716, 6.516, 8.935], [3.444, 5.372, 5.978], [4.472, 10.071, 8.611], [1.948, 3.514, 6.977], [9.238, 1.482, 13.254], [4.448, 10.363, 10.172], [2.856, 9.693, 6.207], [8.979, 7.604, 11.389], [8.124, 1.956, 10.819], [3.462, 5.802, 9.284], [6.522, 8.27, 10.914], [9.056, 1.017, 11.709], [8.104, 3.951, 9.179], [0.556, 2.949, 9.169], [3.469, 4.04, 6.927], [9.694, 5.895, 13.314], [7.447, 10.14, 6.954], [1.735, 5.433, 12.897], [4.937, 2.906, 12.159], [0.928, 6.587, 15.132], [2.332, 4.514, 11.74], [2.323, 5.306, 10.316], [3.98, 4.497, 8.432], [5.157, 0.792, 7.785], [3.831, 4.081, 12.15], [8.378, 10.06, 11.677], [3.344, 0.532, 11.105], [7.414, 4.981, 6.891], [8.055, 8.788, 10.751], [8.216, 3.565, 15.128], [8.346, 5.246, 17.863], [0.706, 8.148, 12.622], [7.567, 8.499, 18.907], [0.935, 0.258, 18.424], [9.365, 8.128, 19.888], [5.926, 1.08, 18.516], [9.062, 8.236, 14.12], [7.241, 6.587, 18.598], [5.451, 4.875, 16.174], [0.859, 3.167, 17.453], [2.376, 9.665, 23.593], [7.609, 3.342, 17.516], [2.374, 2.981, 22.068], [9.699, 10.371, 17.529], [5.873, 8.23, 22.073], [4.672, 9.743, 16.079], [4.124, 6.826, 21.587], [5.823, 3.101, 20.015], [9.375, 9.661, 23.598], [7.624, 9.348, 21.781], [2.373, 1.604, 23.54], [1.933, 5.417, 19.466], [4.709, 8.298, 14.867], [4.126, 0.315, 23.165], [9.911, 7.688, 15.906], [7.53, 1.924, 19.364], [2.374, 6.855, 23.543], [0.624, 9.348, 21.778], [0.627, 6.827, 21.587], [5.889, 8.567, 20.036], [0.624, 4.098, 21.775], [5.874, 2.981, 22.068], [7.625, 0.314, 23.166], [2.372, 4.413, 23.594], [7.623, 6.828, 21.587], [9.335, 2.921, 19.823], [4.123, 1.577, 21.584], [7.625, 5.564, 23.166], [0.627, 1.576, 21.582], [9.374, 2.98, 22.067], [3.182, 1.313, 17.412], [5.876, 4.409, 23.597], [3.04, 9.269, 17.269], [4.124, 5.565, 23.169], [7.626, 1.576, 21.583], [9.875, 2.272, 14.897], [0.625, 5.564, 23.166], [9.375, 6.851, 23.541], [0.622, 7.16, 19.388], [4.125, 4.099, 21.78], [4.36, 6.513, 18.625], [9.374, 8.23, 22.072], [4.278, 6.032, 14.454], [4.128, 9.351, 21.776], [9.374, 1.6, 23.536], [0.202, 9.786, 15.715], [2.376, 8.231, 22.071], [4.324, 1.855, 19.276], [0.625, 0.315, 23.164], [8.867, 6.036, 16.228], [4.215, 8.413, 19.021], [8.511, 8.811, 17.094], [5.874, 9.659, 23.602], [10.021, 5.391, 18.915], [9.375, 4.411, 23.595], [8.367, 0.135, 19.037], [3.832, 5.013, 19.662], [5.685, 8.986, 17.561], [0.669, 3.707, 19.291], [5.876, 1.599, 23.535], [7.625, 4.099, 21.778], [5.872, 6.85, 23.543], [2.348, 8.117, 19.901], [7.366, 3.064, 16.158], [7.998, 4.858, 13.627], [5.465, 5.538, 14.94], [9.121, 1.402, 16.488], [1.285, 1.331, 15.225], [0.41, 3.934, 14.629], [2.491, 9.884, 11.825], [4.396, 4.112, 16.652], [5.65, 1.921, 14.696], [3.23, 7.694, 13.135], [3.498, 3.609, 15.771], [4.078, 7.332, 14.137], [6.328, 2.272, 15.853], [4.281, 3.815, 18.027], [6.587, 5.748, 14.227], [2.584, 3.028, 19.922], [2.195, 2.556, 16.4], [1.209, 10.42, 15.102], [2.129, 9.752, 14.354]]}, "structure_after_r2SCAN": {"cell_angstrom": [10.5, 10.5, 29.0], "elements": "Si Si O O O Si O Si Si O O Si O O Si O O O O O O Si O O Si Si Si Si O O O Si O O O O Si O Si O O O O O Si O O O Si O O Si O Si O O Si O O O Si O Si O O O O O Si O Si O Hf O Hf O O O O O O O O O Hf Hf Hf Hf O O O O O O O Hf Hf Hf O O O O O Hf Hf O O O O Hf O Hf O O O Hf O Hf Hf O Hf O O Hf O O O O Hf Hf Hf O Hf O O O O O Hf O Hf O O O O B Ga B O O O O B B O O B O O O O Ga B O", "tags": "11010011101110000100101101000010011000100000001101111100010111110011101111111111112121212122211211222122222122221212212212121221212111212111122211111111111111111111", "positions_angstrom": [[0.848, 5.727, 14.136], [5.752, 7.557, 9.715], [6.332, 1.3, 5.398], [3.506, 11.592, 19.281], [5.314, 8.679, 8.606], [4.929, 1.329, 6.252], [4.534, 1.646, 11.974], [7.644, 3.571, 10.684], [2.57, 1.115, 17.958], [9.841, 3.925, 7.125], [6.03, 3.648, 10.919], [2.181, 9.229, 13.026], [1.198, 3.463, 11.698], [1.359, 10.039, 5.645], [8.41, 9.022, 7.592], [3.289, 8.158, 5.825], [5.456, 6.79, 6.621], [8.389, 4.435, 11.812], [3.045, 9.826, 7.838], [9.927, 9.384, 7.163], [4.526, 6.631, 10.216], [8.284, 3.799, 7.587], [2.53, 1.759, 10.233], [0.578, 8.89, 17.415], [10.483, 0.13, 6.29], [9.83, 7.795, 12.824], [7.74, 1.018, 6.172], [6.879, 6.454, 7.316], [4.402, 2.863, 6.332], [0.426, 1.409, 7.16], [0.022, 1.175, 11.037], [3.821, 6.833, 6.604], [3.861, 0.31, 5.562], [5.837, 3.249, 13.538], [5.152, 1.271, 14.746], [8.003, 7.577, 6.987], [0.567, 2.962, 7.551], [3.082, 6.84, 8.082], [1.043, 2.321, 10.538], [7.867, 2.301, 7.159], [8.279, 9.181, 9.184], [9.19, 0.723, 5.419], [6.716, 6.516, 8.935], [3.444, 5.372, 5.978], [4.472, 10.071, 8.611], [1.948, 3.514, 6.977], [9.21, 1.606, 13.242], [4.32, 10.359, 10.165], [2.856, 9.693, 6.207], [9.092, 7.725, 11.39], [8.022, 2.012, 10.872], [3.471, 5.816, 9.28], [6.565, 8.271, 10.921], [9.043, 1.113, 11.715], [8.104, 3.951, 9.179], [0.556, 2.949, 9.169], [3.469, 4.04, 6.927], [9.915, 6.13, 13.294], [7.447, 10.14, 6.954], [1.897, 5.696, 12.918], [5.043, 3.173, 12.105], [0.989, 6.942, 15.159], [2.293, 4.681, 11.744], [2.279, 5.397, 10.284], [3.98, 4.497, 8.432], [5.157, 0.792, 7.785], [3.759, 4.122, 12.066], [8.4, 10.138, 11.647], [3.468, 0.806, 11.124], [7.414, 4.981, 6.891], [8.084, 8.839, 10.756], [8.482, 3.93, 14.962], [8.475, 5.801, 18.117], [0.782, 8.513, 12.656], [7.642, 9.114, 18.769], [1.022, 1.16, 18.205], [9.539, 9.195, 19.618], [6.0, 1.948, 18.658], [9.114, 8.459, 14.07], [7.286, 7.204, 18.654], [5.602, 5.584, 15.848], [0.954, 4.129, 17.388], [2.508, 10.881, 23.386], [7.807, 3.962, 17.355], [2.506, 4.197, 21.86], [9.865, 10.844, 17.489], [6.005, 9.446, 21.866], [4.674, 10.178, 15.767], [4.256, 8.042, 21.38], [5.87, 4.318, 19.774], [9.507, 10.877, 23.391], [7.755, 10.564, 21.573], [2.505, 2.82, 23.333], [2.141, 6.472, 19.253], [4.87, 8.616, 14.671], [4.258, 1.531, 22.958], [9.924, 8.126, 15.873], [7.7, 2.696, 19.188], [2.506, 8.071, 23.336], [0.756, 10.564, 21.57], [0.759, 8.043, 21.379], [6.044, 9.635, 19.834], [0.756, 5.314, 21.568], [6.006, 4.197, 21.86], [7.757, 1.53, 22.959], [2.504, 5.629, 23.387], [7.754, 8.044, 21.38], [9.34, 4.133, 19.578], [4.255, 2.793, 21.376], [7.756, 6.78, 22.959], [0.758, 2.792, 21.375], [9.506, 4.196, 21.86], [3.19, 2.467, 17.289], [6.007, 5.625, 23.389], [3.142, 10.318, 17.12], [4.256, 6.781, 22.961], [7.757, 2.792, 21.376], [10.026, 2.453, 14.787], [0.757, 6.78, 22.958], [9.507, 8.067, 23.333], [0.831, 8.152, 19.231], [4.256, 5.315, 21.572], [4.417, 7.659, 18.423], [9.506, 9.446, 21.864], [4.679, 6.428, 13.802], [4.259, 10.567, 21.569], [9.506, 2.816, 23.329], [0.138, 10.442, 15.412], [2.507, 9.447, 21.863], [4.407, 2.966, 19.082], [0.757, 1.531, 22.956], [8.976, 6.508, 16.418], [4.326, 9.562, 18.894], [8.557, 9.336, 16.966], [6.006, 10.875, 23.394], [10.193, 6.445, 18.902], [9.507, 5.627, 23.387], [8.49, 0.96, 18.836], [4.088, 6.067, 19.372], [5.755, 9.807, 17.322], [0.85, 4.762, 19.158], [6.007, 2.815, 23.328], [7.757, 5.315, 21.57], [6.003, 8.066, 23.335], [2.46, 9.236, 19.729], [7.605, 3.586, 16.03], [8.239, 5.088, 13.462], [5.778, 6.049, 14.549], [9.264, 1.924, 16.438], [1.544, 1.788, 15.129], [0.717, 4.204, 14.713], [2.46, 10.422, 11.996], [4.456, 4.999, 16.351], [5.821, 2.44, 14.656], [3.327, 8.132, 12.943], [3.5, 4.537, 15.522], [4.302, 7.724, 13.807], [6.503, 2.844, 15.778], [4.36, 4.853, 17.748], [6.988, 6.198, 13.988], [2.733, 4.135, 19.768], [2.115, 3.542, 16.109], [1.354, 10.896, 15.048], [2.298, 10.034, 14.487]]}, "run_times": ["melt and quench of 2 cells with the learned potential PET-MAD, 64 runs (164 atoms): 2,203 to 5,410 s each on 4 vCPUs (AMD EPYC, Intel Xeon).", "r²SCAN relaxation, 128 runs (164 atoms): 99 to 746 s each on 16 vCPUs (AMD EPYC, Intel Xeon).", "HSE06 single point, 4 runs (164 atoms): 382 to 985 s each on 16 vCPUs (AMD EPYC, Intel Xeon)."]}